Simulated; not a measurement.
{"formula": "LuNi2B2C", "space_group": "I4/mmm", "property": "the elastic constants, and the bulk, shear and Young's moduli", "method": {"name": "small strains, starting from the crystal as relaxed in PBEsol", "program": "our DFT code", "run_in": "PBEsol", "as_run": ["Our DFT code strained the relaxed crystal, in PBEsol."], "in_general": "The cell is strained slightly along each independent direction, its atoms are relaxed, and the elastic constants are read from the stresses, in the ground state's own method and magnetic order. The moduli are Hill's means for a dense polycrystal at 0 K. They say how a perfect crystal gives at first, and nothing of when it yields or breaks. Our DFT code, VASP or ABINIT gives the forces and stresses, and our own scripts fit the constants to them. Outside our DFT code they also relax the atoms, and they correct VASP's stress for its cutoff."}, "notes": ["Our DFT code strained the relaxed crystal, in PBEsol."], "values": {"bulk_modulus_in_GPa": 208, "shear_modulus_in_GPa": 79, "Young's_modulus_in_GPa": 212}, "structure": {"cell": {"a": 3.426, "c": 10.475}, "sites": [["Lu", "2a", 0, 0, 0], ["Ni", "4d", 0, 0.5, 0.25], ["B", "4e", 0, 0, 0.3578], ["C", "2b", 0, 0, 0.5]], "relaxed_in": "PBEsol", "starting_structure": "a calculated one from the Materials Project"}, "notes_on_the_results": {"notes": ["Elastic constants in GPa (atoms relaxed under strains of about 2%, x along a and y in the plane of a and b): C₁₁ = 299, C₁₂ = 177, C₁₃ = 147, C₃₃ = 331, C₄₄ = 59.0, C₆₆ = 155.", "A polycrystal, by Hill's mean: bulk modulus 208 GPa, shear modulus 79.5 GPa, Young's modulus 212 GPa, Poisson's ratio 0.33."]}, "run_times": {"this_calculation": ["Our DFT code, PBEsol relaxation in a fixed cell for the elastic constants, 4 runs (6 atoms, 20×20×20 k-mesh): from 47 s (4 steps) to 2.1 min (5 steps) on 16 vCPUs, summing to 4.9 min."]}}